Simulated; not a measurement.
{"formula": "SrFe2As2", "space_group": "Fmm2", "property": "relaxed structure and ground state", "method": {"name": "PBE+U (U = 3.5 eV on Fe)", "program": "dft", "in_general": "The crystal is relaxed with density functional theory in a plane-wave PAW code, using PBE+U, with spin. That is PBE, a GGA functional, with Dudarev's U of 2.4 eV on V, 2.8 eV on Cr, 3.9 eV on Mn, 3.5 eV on Fe, 3.32 eV on Co, 6.2 eV on Ni, 4.38 eV on Mo and 6.2 eV on W. DFT starts from a learned potential's guess (PET-MAD or PET-OMat) where that lies near the starting structure, and from the starting structure too where the guess goes far. A few collinear magnetic orders are tried wherever a moment survives, and the relaxation keeps the starting symmetry unless such an order, or an order of the orbitals, lowers it. All this is at 0 K, for perfectly ordered crystals, without zero-point energy, spin–orbit coupling or long-range dispersion forces. Each U acts on the metal's d orbitals, made orthogonal to its neighbours' orbitals. The values are those that Wang et al. use (2021, Sci. Rep. 11, 15496), but we refitted V's, Cr's and Fe's to measured enthalpies, since theirs act on other orbitals and are too strong on these. With a U the d electrons can settle in several states. So where a magnetic ion's electrons have a choice of orbitals, or a magnet has little or no gap, the DFT code searches for the lowest state within the cell. Where its orbitals have less symmetry than the crystal, the atoms are free to follow.", "caveats": ["The U was chosen for oxides and halides, and favours moments. In our tests of r²SCAN+U the alloy FeAl, which has no magnetic order, got 2.7 μB on Fe."]}, "notes": ["The U was chosen for oxides and halides, and favours moments. In our tests of r²SCAN+U the alloy FeAl, which has no magnetic order, got 2.7 μB on Fe."], "caution": "Some of these results are doubtful; see the notes after them.", "structure": {"cell": {"a": 5.847, "b": 13.146, "c": 5.579}, "sites": [["Sr", "4a", 0, 0, 0], ["Fe", "8b", 0.25, 0.25, 0.2341], ["As", "8c", 0, 0.1343, 0.495]], "relaxed_in": "PBE+U (U = 3.5 eV on Fe)", "starting_structure": "a measured one from the Crystallography Open Database", "before_relaxation": {"space_group": "I4/mmm", "cell": {"a": 3.924, "c": 12.364}, "sites": [["Sr", "2a", 0, 0, 0], ["Fe", "4d", 0, 0.5, 0.25], ["As", "4e", 0, 0, 0.36]]}}, "values": {"volume_Å3_per_atom": 21.44, "density_g_per_cm3": 5.41, "band_gap_eV": 0.38, "least_direct_gap_eV": 0.4, "magnetic_order": "antiferromagnetic", "net_spin_moment_μB_per_formula_unit": 0.0, "largest_atomic_spin_moment_μB": 3.13}, "measured": ["Measured at 297 K, in space group I4/mmm: a = 3.924 Å and c = 12.364 Å (Journal of Physics: Condensed Matter 20, 452201_1, 2008; COD 9016374). The relaxed volume is 12.6% larger. The relaxed crystal is less symmetric than the measured one: its cell's shape differs by strains of up to 3.4%, and its atoms are displaced by up to 0.07 Å."], "notes_on_the_results": {"notes": ["Relaxed SrFe₂As₂: space group Fmm2, 5 atoms in the primitive cell, 21.44 Å³ per atom, 5.41 g/cm³", "The crystal began in space group I4/mmm with 5 atoms in the primitive cell, and lost some of that symmetry.", "Neighbours: Sr has 8 As (2 at 3.28, 2 at 3.33 and 4 at 3.42 Å) [SrAs₈ cube]. Fe has 4 As (2 at 2.50 and 2 at 2.56 Å) and 4 Fe (2 at 2.79 and 2 at 2.92 Å) [FeAs₄ tetrahedron, angles 106 to 115°]. As has 4 Fe (2 at 2.50 and 2 at 2.56 Å) and 4 Sr (1 at 3.28, 1 at 3.33 and 2 at 3.42 Å). The shortest Sr–Fe distance is 3.83 Å.", "Formation energy: not given, since in PBE+U it is measured from an energy of Fe fitted to oxides and halides, which may not hold here. In our tests in r²SCAN+U such fitted energies put FeS₂, MoS₂, VN, WC and NiAl 0.3 to 0.6 eV per atom above their measured enthalpies.", "Energy above competing phases: not given, for the same reason.", "Magnetism: antiferromagnetic, with no net moment. Spins are parallel out to 2.79 Å, and opposed in all of the Fe–Fe pairs at 2.92 Å and in all at 4.04 Å. The spins form alternating (110) layers, 2.7 Å apart. In the usual tetragonal axes of the undistorted crystal, they are (112) layers. The moments within atomic spheres, whose radii are about 0.4 of each atom's shortest bond and so grow with it, are Fe ±3.13 μB.", "This is the lowest state found from 22 collinear starts. On one structure close to the final one, rougher runs with fewer k-points give the states these energies in meV per Fe, by the share of Fe–Fe pairs that are opposed: this order (half at 2.85 Å, all at 4.03 Å and all at 6.57 Å), −229; half at 2.85 Å, all at 4.03 Å and none at 6.57 Å, −224; all at 2.85 Å, none at 4.03 Å and all at 6.57 Å, −103; half at 2.85 Å, half at 4.03 Å and half at 6.57 Å, −102; parallel, 0. With each relaxed and with the full k-points, this state lies 101 meV per Fe below parallel spins. The list leaves out further states, from −92 up. In the list, the states at −224 and 0 are metals.", "Occupations of the d shells' natural orbitals, out of 1 for each spin, with U = 3.5 eV on Fe: Fe, majority 0.99 × 2, 0.98 × 2, 0.97 and minority 0.85, 0.46, 0.17, 0.12, 0.08.", "These electrons may settle in several states, and this is the lowest that a search found in this cell. Their orbitals have less symmetry than the starting structure, and the atoms were free to follow. A run that starts from free atoms' orbitals, with high parallel spins, ends instead in a metal. That lies 11 meV per atom above the lowest state that a search of the orbitals finds, with both on a starting guess that a learned potential had relaxed and DFT hadn't.", "Band gap (PBE+U): 0.38 eV, indirect. The least direct gap is 0.40 eV. That is in the zone of the magnetic cell, which is twice as large as the crystal's primitive cell and folds its bands."], "on_the_method": {"caveats": ["Formation energy: not given, since in PBE+U it is measured from an energy of Fe fitted to oxides and halides, which may not hold here. In our tests in r²SCAN+U such fitted energies put FeS₂, MoS₂, VN, WC and NiAl 0.3 to 0.6 eV per atom above their measured enthalpies."]}}, "run_times": {"this_calculation": ["PBE+U single point, 25 runs (spin-polarised): from 5 s (5 atoms, 100 k-points) to 89 s (10 atoms, 144 k-points, light settings) on 4 vCPUs (AMD EPYC), summing to 10 min.", "PBE+U search for the lowest filling of the orbitals, 5 runs (spin-polarised, light settings): from 13 s to 2.5 min (both of those: 10 atoms, 18 k-points) on 4 vCPUs (AMD EPYC), summing to 4.9 min.", "PBE+U relaxation, 2 runs (5 atoms, 400 k-points, spin-polarised): 25 s (2 steps) and 39 s (6 steps) on 4 vCPUs (AMD EPYC).", "PBE+U relaxation, 7 runs (spin-polarised): from 23 s (5 atoms, 384 k-points, 8 steps) to 1.9 min (10 atoms, 96 k-points, 4 steps) on 16 vCPUs, summing to 7.2 min.", "PBE+U single point, 20 runs: from 3 s (5 atoms, 100 k-points, spin-polarised) to 7.4 min (10 atoms, 144 k-points, spin-polarised, light settings) on 4 vCPUs (AMD EPYC), summing to 43 min.", "PBE+U single point, 5 runs (spin-polarised): from 75 s (10 atoms, 144 k-points, light settings) to 4.4 min (10 atoms, 420 k-points) on 16 vCPUs, summing to 14 min.", "PBE+U single point, 2 runs (spin-polarised): 4.0 min (10 atoms, 576 k-points) and 6.2 min (20 atoms, 288 k-points) on 32 vCPUs (AMD EPYC).", "PBE+U relaxation, with its SCF unconverged, 3 runs (spin-polarised): from 3.9 min (10 atoms, 200 k-points, 1 step) to 7.1 min (20 atoms, 100 k-points) on 16 vCPUs, summing to 16 min.", "PBE+U relaxation, 5 runs (spin-polarised): from 2.8 min (10 atoms, 200 k-points, 2 steps) to 19 min (20 atoms, 100 k-points, 6 steps) on 16 vCPUs (AMD EPYC), summing to 54 min.", "PBE+U single point, with its SCF unconverged, 2 runs (spin-polarised): 5.3 min (10 atoms, 576 k-points) and 9.3 min (20 atoms, 288 k-points) on 16 vCPUs (AMD EPYC).", "PBE+U single point, with its SCF unconverged (10 atoms, 200 k-points, spin-polarised, light settings): 3.5 min on 4 vCPUs (AMD EPYC).", "PBE+U single point with band energies, 2 runs (10 atoms, 192 k-points, spin-polarised): 35 s (bands at 82 k-points) and 36 s (bands at 199 k-points) on 16 vCPUs (AMD EPYC).", "PBE+U single point with band energies (10 atoms, 192 k-points, bands at 10 k-points, spin-polarised): 28 s on 4 vCPUs (AMD EPYC).", "Together these used 38 vCPU-hours."]}}